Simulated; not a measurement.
{"conductor": "Al3Sc (L12)", "grain_boundary": "asymmetric 35.4° boundary (1 -4 1)/(-11 -4 5) (Σ27)", "guest": "Al in place of Sc", "series": ["Al in place of Sc at the asymmetric 35.4° boundary (1 -4 1)/(-11 -4 5) (Σ27) of Al3Sc (L12)", "1.88 guests per nm² at the asymmetric 35.4° boundary (1 -4 1)/(-11 -4 5) (Σ27) of Al3Sc (L12)"], "method_of_the_energies": "Plane-wave PAW DFT in our DFT code, at 0 K, without vibrations or spin–orbit coupling. The periodic cell has 388 atoms, and two boundaries about 16 Å apart, which an inversion makes alike. r²SCAN relaxed its atoms (to 0.015 eV/Å, on a coarser mesh, and without the program's test for saddles) and its third vector. The energies are single points on a mesh of 10 k-points in the whole zone, in a single layer along the normal, with a Gaussian smearing of 0.15 eV extrapolated to none, and with the search for lower electronic states on. Those in PBEsol and RPBE are on r²SCAN's structures, scaled evenly to each method's own bulk volume. The plane waves fade out smoothly around 450 eV in r²SCAN, 450 eV in PBEsol and 450 eV in RPBE. The segregation energy is the mean cost of moving a guest to the boundary from the perfect crystal, so a negative one favours the boundary. In the perfect crystal the guest is the same antisite, which needn't be the way in which the crystal takes up that excess. That cell is fixed, and has 144 sites and 56 k-points. Any of the host's formula units that are gained or lost count at the bulk's energy. The clean boundary has the same cutoffs and k-points.", "method_of_the_resistance": "Landauer transmission at zero bias between two semi-infinite perfect crystals, from plane-wave PAW DFT in our DFT code, in r²SCAN, PBEsol and LAK (the meta-GGA of Lebeda, Aschebrock and Kümmel), all on one structure. The junction's potential comes from a slab of 570 atoms, with about 15 Å or more of each crystal, k-points that span 38 Å or more, a Gaussian smearing of 0.1 eV and no search for lower electronic states. Each crystal's potential comes from a bulk run of its own. The plane waves fade out smoothly around 330 eV in r²SCAN, 300 eV in PBEsol and 570 eV in LAK. The conductance per area, G, is averaged over the electrons' energies at 300 K, with the atoms at rest, and is summed over 26 inequivalent k-points in r²SCAN, on a fixed mesh of 8×6. With G₁ and G₂ the perfect crystals' ballistic conductances, the specific resistance is 1/G − (1/G₁ + 1/G₂)/2, a formula that takes the arriving electrons' directions to be randomised. 1 fΩ m² is 10⁻¹⁵ Ω m². The junction is one boundary of the periodic cell, cut midway to the next on each side, and not relaxed again. The program's second, refined self-consistent run was left out.", "structure_found_by": "The clean boundary is the lowest that r²SCAN relaxed after a search on learned potentials. Each of its repeats was given 4 guests. 4 independent searches, and one more from their best, made 8,952 trials on the learned NEP89 and PET-MAD-XS, many with annealing, that varied the guests' places and the host's atoms. The learned PET-MAD ranked the best, and another learned potential annealed the lowest again. r²SCAN relaxed 18 candidates, and this is the lowest that ended soundly, as the relaxation's mesh ranked them. No larger repeat was tried, and the search kept the boundary to a layer about 10 Å thick. The host could rebuild, so the added resistance includes any change of the host's own form, and the segregation energy any gain that the clean boundary's search had missed. A guest here is one more Al atom and one Sc atom fewer, on no fixed site.", "tests": "For three lone O and C atoms at such boundaries in Ru and Cu, finer meshes at the boundary changed the segregation energy by at most 0.025 eV (2.5%). A finer sum over k-points, with 15 Å of each crystal in place of 11, changed the added resistance by at most 3% of itself. Thicker grains weren't tested with a guest. Without one, grains about 1.7 times as thick changed the resistance by 7% in MoSi2, by 4% in Cu and by under 2% in seven other conductors. On 15 ordered grain boundaries in 11 conductors, 25 Å of each crystal in the slab changed the resistance by at most 0.5%. As a second code, SIESTA with TBtrans repeated 21 of our smaller general boundaries and faults in PBEsol, on the same structures and by the same formula. Of those, 9 had guests, and all were drawn at random. Our DFT code's whole resistance differed from SIESTA's by a median 0.9%, and by at most 19%.", "lab_check": "We found no usable measurement of what a known amount of an impurity adds to a boundary's resistance. On elemental metals' clean boundaries this method missed its lab check, as in earlier studies, since real polycrystals resisted up to several times as much. These energies haven't been compared with measurements.", "geometry": {"chosen": "At random, from the boundaries with unlike planes on the two sides that fit a small periodic cell, are turned by over 15° and lie over 10° from a symmetric one, leaving out those near Σ3 to Σ11. It stands for a general boundary, but isn't a draw from a real film's.", "lower grain": {"plane": "(1 -4 1)", "along_x": "[-1 -1 -3]"}, "upper grain": {"plane": "(-11 -4 5)", "along_x": "[-1 -1 -3]"}, "disorientation_deg": 35.4, "that_smallest_equivalent_rotation's_axis_from_the_boundary's_normal_deg": 18, "sigma": 27, "largest_strain_of_either_grain_in_the_plane_percent": 0.0, "r²SCAN_lattice_constants_A": [4.087, 4.087, 4.087]}, "doubts": ["The added resistance includes any change of the host's own form, which wasn't told apart from the guests' effect."], "guests_per_nm2": 1.88, "Al_atoms_beyond_the_formula's_per_nm2": 7.5, "segregation_energy_eV": {"r²SCAN": -1.44, "PBEsol": -1.41, "RPBE": -1.24}, "resistance": {"r²SCAN": {"specific_resistance_fOhm_m2": 1.7, "conductance_per_fOhm_m2": 0.2894, "perfect_crystal's_ballistic_conductance_per_fOhm_m2": {"lower grain": 0.577, "upper grain": 0.565}, "percent_of_channels_reflected": {"lower grain": 49.9, "upper grain": 48.7}, "percent_that_must_reflect_for_want_of_a_channel_at_the_same_wavevector_of_this_cell": {"lower grain": 6.0, "upper grain": 4.0}, "change_in_the_resistance_on_every_other_k_point_percent": 2.2}, "PBEsol": {"specific_resistance_fOhm_m2": 1.69, "conductance_per_fOhm_m2": 0.2916, "perfect_crystal's_ballistic_conductance_per_fOhm_m2": {"lower grain": 0.579, "upper grain": 0.568}, "percent_of_channels_reflected": {"lower grain": 49.7, "upper grain": 48.6}, "percent_that_must_reflect_for_want_of_a_channel_at_the_same_wavevector_of_this_cell": {"lower grain": 6.0, "upper grain": 4.0}, "change_in_the_resistance_on_every_other_k_point_percent": 1.8}, "LAK": {"specific_resistance_fOhm_m2": 1.72, "conductance_per_fOhm_m2": 0.2878, "perfect_crystal's_ballistic_conductance_per_fOhm_m2": {"lower grain": 0.576, "upper grain": 0.563}, "percent_of_channels_reflected": {"lower grain": 50.1, "upper grain": 48.9}, "percent_that_must_reflect_for_want_of_a_channel_at_the_same_wavevector_of_this_cell": {"lower grain": 6.0, "upper grain": 4.0}, "change_in_the_resistance_on_every_other_k_point_percent": 2.1}}, "its_range_across_methods_as_percent_of_their_mean": 2.0, "resistivity_that_one_such_boundary_across_a_line_every_10_nm_would_add_uOhm_cm": {"r²SCAN": 17.0, "PBEsol": 16.9, "LAK": 17.2}, "the_clean_boundary": {"r²SCAN_energy_J_m2": 1.17, "specific_resistance_fOhm_m2": {"r²SCAN": 1.77, "PBEsol": 1.74, "LAK": 1.78}}, "added_resistance": {"fOhm_m2": {"r²SCAN": -0.063, "PBEsol": -0.059, "LAK": -0.064}, "as_percent_of_the_clean": {"r²SCAN": -3.6, "PBEsol": -3.4, "LAK": -3.6}, "agreement": "Every method has the resistance fall.", "fOhm_m2_on_every_other_k_point": {"r²SCAN": -0.025, "PBEsol": -0.028, "LAK": -0.021}}, "the_boundary": {"about": "In r²SCAN, against the perfect crystal with as many atoms, so that the excess volume and the changes in pairs include the change of composition. An atom is disturbed if its dozen or so nearest neighbours lie, as a root mean square, over 0.29 Å from their places on either side, where one of the wrong element counts as missing. A guest's neighbours reach to 1.25 times its shortest bond to another element, allowing for the atoms' sizes.", "the_guest_in_the_bulk": {"sort": "in an atom's place", "neighbours_A": [["Al", 2.84], ["Al", 2.84], ["Al", 2.84], ["Al", 2.84], ["Al", 2.84], ["Al", 2.84], ["Al", 2.84], ["Al", 2.84], ["Al", 2.84], ["Al", 2.84], ["Al", 2.84], ["Al", 2.84], ["Sc", 4.11], ["Sc", 4.11], ["Sc", 4.11], ["Sc", 4.11], ["Sc", 4.11], ["Sc", 4.11]], "Voronoi_volume_A3": 16.2}, "with_the_guests": {"repeat's_area_A2": 212.6, "excess_volume_A3_per_A2": 0.43, "disturbed_atoms_per_nm2": 33.9, "thickness_of_their_layer_A": 8.4, "change_in_pairs_within_3.49_A_per_nm2": {"Al–Al": 6.6, "Al–Sc": -24.9, "Sc–Sc": 0.5}, "shortest_distances_A": {"Al–Al": {"here": 2.51, "in_the_bulk": 2.89}, "Al–Sc": {"here": 2.69, "in_the_bulk": 2.89}, "Sc–Sc": {"here": 3.44, "in_the_bulk": 4.09}}, "roomiest_hole's_distance_to_its_atoms_A": {"here": 2.38, "in_the_bulk": 2.04}}, "clean": {"repeat's_area_A2": 212.6, "excess_volume_A3_per_A2": 0.44, "disturbed_atoms_per_nm2": 32.5, "thickness_of_their_layer_A": 7.0, "change_in_pairs_within_3.49_A_per_nm2": {"Al–Al": -8.9, "Al–Sc": -9.4, "Sc–Sc": 3.3}, "shortest_distances_A": {"Al–Al": {"here": 2.54, "in_the_bulk": 2.89}, "Al–Sc": {"here": 2.73, "in_the_bulk": 2.89}, "Sc–Sc": {"here": 3.22, "in_the_bulk": 4.09}}, "roomiest_hole's_distance_to_its_atoms_A": {"here": 2.42, "in_the_bulk": 2.04}}}, "structure": {"repeat_in_the_plane_A": [[13.5538, 0.0, 0.0], [-6.1608, 15.6828, 0.0]], "lower_crystal": {"fills_the_heights_below_A": -0.241, "vectors_A": [[2.4643, 5.2276, 0.0], [-11.0895, 5.2276, 0.0], [-3.6965, -1.4521, 0.9632]], "atoms_A": [["Sc", -0.616, 6.68, -0.963], ["Al", -3.08, 6.244, -2.408], ["Al", -3.08, 7.841, 0.0], ["Al", -1.848, 8.858, -2.408]]}, "atoms_between_A": [["Al", -0.606, 13.073, -0.017], ["Sc", -1.841, 10.46, -0.014], ["Al", -3.08, 7.841, 0.0], ["Sc", 6.777, 0.0, 0.0], ["Sc", 9.234, 5.223, 0.014], ["Al", 7.999, 2.61, 0.017], ["Al", 4.305, 12.343, 0.45], ["Al", 3.074, 9.718, 0.463], ["Al", 5.535, 14.956, 0.47], ["Al", -0.616, 1.891, 0.479], ["Al", 1.851, 7.107, 0.494], ["Al", 0.625, 4.505, 0.498], ["Al", -4.311, 11.62, 0.948], ["Sc", -3.057, 14.236, 0.96], ["Al", 6.781, 6.385, 0.962], ["Sc", 8.012, 8.993, 0.962], ["Al", 4.323, 1.159, 0.974], ["Sc", 5.555, 3.771, 0.974], ["Al", 0.613, 10.875, 1.448], ["Al", 1.829, 13.506, 1.45], ["Al", 10.456, 3.048, 1.451], ["Al", 9.223, 0.436, 1.455], ["Al", -1.836, 5.677, 1.455], ["Al", -0.606, 8.271, 1.47], ["Al", 5.551, 10.155, 1.906], ["Sc", 6.756, 12.782, 1.907], ["Al", -5.543, 15.396, 1.913], ["Sc", 4.319, 7.55, 1.94], ["Sc", 1.85, 2.319, 1.944], ["Al", 3.102, 4.923, 1.989], ["Al", -3.05, 9.453, 2.381], ["Al", 9.263, 6.824, 2.394], ["Al", -1.813, 12.055, 2.406], ["Al", -0.621, 14.7, 2.452], ["Al", 7.995, 4.205, 2.467], ["Al", 6.779, 1.615, 2.491], ["Sc", 3.085, 11.303, 2.834], ["Sc", 11.7, 0.883, 2.867], ["Al", -0.609, 3.506, 2.878], ["Al", 4.277, 13.95, 2.881], ["Al", 1.846, 8.691, 2.897], ["Sc", 0.629, 6.104, 2.919], ["Al", 7.994, 10.618, 3.329], ["Al", -4.32, 13.229, 3.339], ["Al", 6.792, 7.97, 3.389], ["Al", 5.606, 5.376, 3.393], ["Al", 4.359, 2.681, 3.396], ["Al", 3.085, 0.146, 3.405], ["Sc", 10.483, 4.66, 3.826], ["Sc", 1.811, 15.112, 3.879], ["Al", 0.615, 12.467, 3.892], ["Al", 9.215, 2.037, 3.904], ["Al", -1.809, 7.237, 3.922], ["Sc", -0.63, 9.827, 3.93], ["Al", 6.739, 14.397, 4.27], ["Al", 5.497, 11.764, 4.296], ["Al", 0.611, 1.298, 4.333], ["Al", 4.373, 9.14, 4.353], ["Al", 1.777, 3.895, 4.361], ["Al", 3.077, 6.578, 4.367], ["Al", -3.09, 11.1, 4.703], ["Sc", 9.306, 8.472, 4.705], ["Sc", -1.859, 13.649, 4.832], ["Al", 8.08, 5.851, 4.844], ["Al", 5.574, 0.558, 5.007], ["Sc", 6.783, 3.217, 5.12], ["Al", 1.902, 10.287, 5.141], ["Al", 11.754, 2.514, 5.184], ["Al", 3.033, 12.924, 5.233], ["Al", 4.229, 15.57, 5.305], ["Al", -0.613, 5.099, 5.424], ["Al", 4.216, 4.353, 5.431], ["Al", 0.58, 7.654, 5.584], ["Sc", 7.922, 12.274, 5.685], ["Al", 6.807, 9.577, 5.743], ["Al", -4.336, 14.812, 5.796], ["Sc", 3.04, 1.702, 5.842], ["Sc", 5.608, 6.923, 5.905], ["Al", 9.379, 3.563, 6.274], ["Al", 0.6, 13.967, 6.351], ["Al", 10.514, 6.217, 6.355], ["Al", -0.711, 11.323, 6.431], ["Al", 5.349, 13.42, 6.578], ["Al", 8.016, 0.823, 6.609], ["Al", -1.818, 8.685, 6.637], ["Al", 3.187, 8.156, 6.671], ["Sc", 12.904, 0.197, 6.672], ["Sc", 4.33, 10.803, 6.797], ["Sc", 2.085, 5.41, 6.813], ["Al", 9.366, 10.24, 6.923], ["Al", 0.389, 3.012, 6.94], ["Al", 8.394, 7.771, 7.214], ["Al", -3.18, 12.742, 7.224], ["Al", -1.823, 15.118, 7.371], ["Al", 7.565, 5.359, 7.498], ["Al", 1.664, 10.182, 7.636], ["Al", 11.324, 2.307, 7.73], ["Al", 5.178, 4.186, 7.807], ["Al", 2.703, 13.33, 7.968], ["Al", 6.884, 10.942, 8.076], ["Al", 4.171, 15.555, 8.113], ["Al", 2.753, 2.917, 8.285], ["Al", 7.975, 13.69, 8.317], ["Al", 1.707, 0.488, 8.349], ["Sc", -0.927, 6.03, 8.361], ["Al", 1.353, 7.64, 8.443], ["Al", 10.223, 4.541, 8.657], ["Al", 0.201, 12.537, 8.667], ["Sc", 7.807, 2.947, 8.749], ["Al", -2.301, 10.833, 8.79], ["Al", 5.192, 1.584, 8.799], ["Al", 6.259, 8.042, 8.803], ["Al", 3.975, 6.542, 8.958], ["Al", 8.804, 9.452, 9.256], ["Sc", 5.269, 13.018, 9.38], ["Al", 1.468, 4.95, 9.516], ["Al", 12.724, 0.276, 9.606], ["Al", 2.834, 11.295, 9.654], ["Al", 7.69, 0.33, 9.733], ["Al", -0.908, 3.313, 9.773], ["Al", -2.259, 8.268, 9.818], ["Sc", 0.166, 9.828, 9.847], ["Al", -0.955, 14.715, 9.968], ["Al", -3.371, 13.283, 9.987], ["Sc", 8.852, 6.722, 10.015], ["Al", 10.269, 1.904, 10.049], ["Al", 6.434, 5.265, 10.128], ["Al", 5.271, 10.201, 10.325], ["Al", 7.755, 11.818, 10.414], ["Sc", 4.001, 3.886, 10.475], ["Al", 1.504, 2.24, 10.581], ["Al", 2.753, 8.686, 10.605], ["Al", 0.186, 7.165, 10.886], ["Al", 4.004, 15.061, 10.929], ["Al", -2.206, 5.629, 11.007], ["Sc", 1.515, 13.499, 11.036], ["Al", -0.991, 12.051, 11.177], ["Al", 8.9, 4.11, 11.197], ["Al", 6.435, 2.613, 11.289], ["Al", 3.951, 1.142, 11.391], ["Sc", -3.413, 10.536, 11.43], ["Al", -4.673, 15.383, 11.486], ["Sc", 5.202, 7.499, 11.546], ["Al", 7.636, 8.999, 11.563], ["Al", 6.459, 14.037, 11.779], ["Al", 2.724, 6.043, 11.807], ["Al", 4.005, 12.394, 11.945], ["Sc", 0.269, 4.538, 12.047], ["Al", 1.507, 10.856, 12.152], ["Al", 11.372, 3.004, 12.24], ["Al", -0.988, 9.342, 12.339], ["Sc", 8.831, 1.493, 12.37], ["Al", 6.404, 0.003, 12.434], ["Al", 10.108, 7.834, 12.46], ["Sc", -2.207, 14.197, 12.596], ["Al", 7.64, 6.343, 12.6], ["Al", -4.664, 12.749, 12.776], ["Al", 5.2, 4.866, 12.79], ["Sc", 6.428, 11.245, 12.913], ["Al", 2.728, 3.344, 12.961], ["Al", 3.97, 9.703, 13.04], ["Al", 0.237, 1.815, 13.044], ["Al", 11.369, 0.381, 13.252], ["Sc", 1.49, 8.191, 13.257], ["Al", 2.721, 14.549, 13.45], ["Al", -0.993, 6.701, 13.453], ["Al", 0.256, 13.041, 13.587], ["Sc", 10.099, 5.204, 13.61], ["Al", 7.643, 3.697, 13.753], ["Al", -2.207, 11.559, 13.762], ["Sc", 5.185, 2.192, 13.897], ["Al", 8.867, 10.038, 13.923], ["Al", 2.717, 0.696, 14.03], ["Al", 6.395, 8.544, 14.052], ["Al", 3.964, 7.053, 14.216], ["Sc", 7.666, 14.886, 14.252], ["Al", 5.201, 13.407, 14.386], ["Al", 1.515, 5.541, 14.413], ["Sc", 2.746, 11.895, 14.522], ["Al", -0.968, 4.044, 14.577], ["Al", 0.274, 10.382, 14.708], ["Al", 10.106, 2.536, 14.737], ["Sc", -2.211, 8.889, 14.891], ["Al", 7.631, 1.024, 14.906], ["Al", 8.871, 7.381, 15.025], ["Al", -0.979, 15.224, 15.031], ["Sc", 6.415, 5.879, 15.193], ["Al", -3.431, 13.736, 15.194], ["Al", 7.644, 12.225, 15.359], ["Al", 3.963, 4.371, 15.373], ["Al", 5.193, 10.734, 15.512], ["Sc", 1.501, 2.872, 15.523], ["Al", 2.747, 9.223, 15.662], ["Al", 12.588, 1.369, 15.677], ["Al", 0.271, 7.719, 15.838], ["Sc", 3.958, 15.559, 15.86], ["Al", 1.492, 14.059, 16.005], ["Al", -2.204, 6.218, 16.005]], "upper_crystal": {"fills_the_heights_above_A": 16.085, "vectors_A": [[-13.5538, 0.0, 0.0], [6.1608, -15.6828, 0.0], [-4.9287, -3.001, 0.3211]], "atoms_A": [["Sc", 10.118, -0.123, 15.845], ["Al", 7.653, -1.624, 16.005], ["Al", 7.653, 1.039, 14.881], ["Al", 8.885, -1.14, 13.437]]}}, "run_times": ["search for the boundary's low forms, on the learned potentials NEP89, PET-MAD-XS and PET-MAD, 5 runs: 9,178 to 9,259 s each on 32 vCPUs (AMD EPYC).", "anneals by molecular dynamics, and relaxations with a learned potential, and not DFT, 2 runs (388 to 396 atoms): 592 to 793 s each on one shared H100.", "r²SCAN relaxation of a form of the boundary, in our DFT code, 18 runs (388 to 396 atoms): 218 to 1,038 s each on 16 vCPUs (AMD EPYC, AMD EPYC 9755, AMD EPYC 9R45, Intel Xeon, Intel Xeon 6975P-C).", "r²SCAN relaxation of the guest in the perfect crystal, in our DFT code (144 atoms): 10 s on one H100.", "r²SCAN single point of the perfect supercell, in our DFT code, 2 runs (144 atoms): 7 to 33 s each on one H100.", "r²SCAN single point of the guest in the perfect crystal, in our DFT code (144 atoms): 40 s on one H100.", "PBEsol relaxation of the bulk, in our DFT code (4 atoms): 6 s on 16 vCPUs (AMD EPYC).", "PBEsol single point of the guest in the perfect crystal, in our DFT code (144 atoms): 26 s on one H100.", "PBEsol single point of the perfect supercell, in our DFT code (144 atoms): 20 s on one H100.", "RPBE relaxation of the bulk, in our DFT code (4 atoms): 6 s on 16 vCPUs (AMD EPYC).", "RPBE single point of the guest in the perfect crystal, in our DFT code (144 atoms): 29 s on one H100.", "RPBE single point of the perfect supercell, in our DFT code (144 atoms): 21 s on one H100.", "r²SCAN single point of the bicrystal with its guests, in our DFT code (388 atoms): 67 s on one H100.", "r²SCAN single points of the grains' perfect crystals, in our DFT code (4 atoms): 12 s on one H200.", "PBEsol single point of the bicrystal with its guests, in our DFT code (388 atoms): 25 s on one H100.", "PBEsol single points of the grains' perfect crystals, in our DFT code (4 atoms): 10 s on one H200.", "RPBE single point of the bicrystal with its guests, in our DFT code (388 atoms): 28 s on one H100.", "RPBE single points of the grains' perfect crystals, in our DFT code (4 atoms): 11 s on one H200.", "r²SCAN single point of the bicrystal, in our DFT code (388 atoms): 55 s on one H100.", "PBEsol single point of the bicrystal, in our DFT code (388 atoms): 31 s on one H100.", "RPBE single point of the bicrystal, in our DFT code (388 atoms): 32 s on one H200.", "r²SCAN transmission in our DFT code, 2 runs (570 atoms): 378 to 401 s each on one H100.", "PBEsol transmission in our DFT code, 2 runs (570 atoms): 234 to 289 s each on one H100.", "LAK transmission in our DFT code, 2 runs (570 atoms): 1,071 to 1,086 s each on one H100."]}